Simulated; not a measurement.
{"formula": "C2H8I3NSn", "space_group": "Pna2_1", "property": "Bader charges", "method": {"name": "r²SCAN+rVV10, with Bader's analysis of the density", "program": "our DFT code", "known_error": "In our tests on over 100 crystals, our DFT code's and VASP's mean charges of an element differed by 0.01 e in the median, and by about 0.3 e at most, in perchlorates, where our DFT code's match a calculation with all the electrons."}, "notes": ["Sites are numbered by element in the order of the structure's list, and are given only where an element's atoms differ by 0.05 e or more.", "A Bader charge is not an oxidation state: in a salt it's usually smaller, and in an alloy it also counts how the atoms share the space.", "Our own script averages the atoms' charges, and gives any maximum of the density on a bond between two like atoms of a non-metal or metalloid to those atoms.", "The values leave out spin–orbit coupling.", "The remaining notes are on the crystal's structure and ground state.", "The gap in r²SCAN+rVV10 is typically 20 to 30% too narrow, by our tests.", "With spin–orbit coupling a gap in r²SCAN+rVV10 is usually too narrow, so it needn't be nearer the real one than the gap without."], "caution": "The crystal's structure or ground state is in some doubt; see the notes after the results.", "values": {"mean_charges_e": {"N": -1.09, "H": 0.17, "Sn": 0.95, "C": 0.24, "I": -0.57}, "charges_of_unlike_sites_e": {"H1": 0.08, "H2": 0.07, "H3": 0.45, "H4": 0.08, "H5": 0.08, "H6": 0.08, "H7": 0.08, "H8": 0.45}, "mean_basin_volumes_Å3": {"N": 10.8, "H": 5.9, "Sn": 26.6, "C": 10.0, "I": 49.5}}, "structure": {"cell": {"a": 14.314, "b": 8.693, "c": 8.151}, "sites": [["N", "4a", 0.185, 0.0733, 0], ["H", "4a", 0.0621, 0.9463, 0.0379], ["H", "4a", 0.1081, 0.079, 0.7808], ["H", "4a", 0.1581, 0.1769, 0.0385], ["H", "4a", 0.2077, 0.955, 0.7789], ["H", "4a", 0.1376, 0.9595, 0.2122], ["H", "4a", 0.1678, 0.8371, 0.0434], ["H", "4a", 0.2226, 0.1591, 0.7675], ["H", "4a", 0.2538, 0.0735, 0.0366], ["Sn", "4a", 0.0032, 0.508, 0.1976], ["C", "4a", 0.1807, 0.0661, 0.8178], ["C", "4a", 0.1343, 0.9442, 0.08], ["I", "4a", 0.0766, 0.7565, 0.5061], ["I", "4a", 0.1083, 0.2806, 0.4077], ["I", "4a", 0.1702, 0.4941, 0.9122]], "relaxed_in": "r²SCAN+rVV10", "starting_structure": "a measured one from the Crystallography Open Database"}, "ground_state": {"method": "r²SCAN+rVV10", "program": "our DFT code", "energy_above_hull_meV_per_atom": 51, "magnetic_order": "none"}, "notes_on_the_results": {"notes": ["The remaining notes are on the crystal's structure and ground state.", "The crystal's relaxation moved far from the starting structure.", "The ground state's band edges weren't searched for again with spin–orbit coupling, so its gap with that may be too wide."]}, "run_times": {"this_property": ["Our DFT code, r²SCAN+rVV10 single point with Bader charges (60 atoms, 48 k-points): 59 s on 16 vCPUs (AMD EPYC)."]}}